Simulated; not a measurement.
{"formula": "SrBi2O4", "space_group": "C2/m", "property": "phonon spectrum", "method": {"name": "harmonic phonons by finite displacements in r²SCAN+rVV10", "program": "The DFT code for the forces and phonopy 4.13 for the interpolation, with our own scripts for the force constants and sums", "known_error": "In our tests of r²SCAN on insulators without moments, the highest optical frequency at Γ, without any longitudinal shift, was typically 1.3% from the measured one (91 crystals) and the entropy at 298 K 1.2% (62), with nine in ten within about 6 and 4%, but one soft polar mode was 30% too low."}, "notes": ["The force constants are from frozen waves at 6 distinct wavevectors, on a superlattice that is at least 8 Å across.", "The LO–TO splitting is from Born charges and ε∞ found by perturbation theory with r²SCAN.", "The optical frequencies at Γ are without the shift of the longitudinal modes.", "The sums over the modes are given whether or not the crystal survives to each temperature, and leave out anharmonicity and thermal expansion.", "An instability between the calculated wavevectors could be missed, as could a weak one to a uniform strain.", "The Debye temperature is that of a Debye spectrum with the same mean frequency, and can lie far from the usual one, which rests on the sound waves.", "The dispersion's lines are in the reciprocal axes of the conventional cell, and run from Γ up to the wave that doubles the primitive cell. A point with * is interpolated, which is least sure for the lowest branches, and can make a real mode imaginary. At ζ = 0 the longitudinal modes have their shift for that direction. On a superlattice under 10 Å across, a low mode with * can be off by half or more, as one was in our test of HfVGe.", "Wavevectors q are in the reciprocal axes of the conventional cell.", "The vibrations are calculated without spin–orbit coupling, which can shift them with such heavy atoms.", "The remaining notes are on the crystal's structure and ground state.", "Without spin–orbit coupling, a wide gap in r²SCAN+rVV10 of an oxide of Bi is typically within about 10% of the measured edge of absorption.", "With spin–orbit coupling a gap in r²SCAN+rVV10 is usually too narrow, so it needn't be nearer the real one than the gap without."], "caution": "Some of these results are doubtful; see the notes after them.", "structure": {"cell": {"a": 19.22, "b": 4.328, "c": 5.991, "beta": 93.55}, "sites": [["Sr", "4i", 0.2349, 0, 0.2605], ["Bi", "4i", 0.101, 0, 0.812], ["Bi", "4i", 0.4248, 0, 0.7258], ["O", "4i", 0.0914, 0, 0.1713], ["O", "4i", 0.2056, 0, 0.8501], ["O", "4i", 0.3268, 0, 0.5764], ["O", "4i", 0.4057, 0, 0.074]], "relaxed_in": "r²SCAN+rVV10", "starting_structure": "a calculated one from the Materials Project"}, "values": {"has_imaginary_modes": false, "highest_frequency_cm-1": 687, "optical_frequencies_at_gamma_cm-1": [36, 45, 66, 68, 81, 82, 88, 93, 109, 117, 129, 134, 149, 152, 152, 178, 195, 204, 215, 220, 222, 250, 264, 280, 281, 297, 310, 332, 350, 458, 462, 493, 496, 529, 529, 598, 602, 627, 677], "highest_longitudinal_frequency_at_gamma_cm-1": 687, "frequencies_at_zone_boundary_cm-1": {"q = (1, 0, 0)": [16, 22, 31, 33, 41, 66, 67, 81, 84, 85, 93, 107, 119, 135, 138, 146, 156, 161, 190, 190, 208, 215, 219, 220, 250, 268, 280, 282, 297, 310, 333, 362, 459, 461, 494, 497, 529, 529, 611, 612, 678, 685], "q = (0, 0, 1/2)": [26, 37, 40, 48, 54, 62, 72, 73, 75, 85, 107, 114, 116, 126, 130, 139, 140, 157, 162, 178, 200, 207, 228, 231, 263, 271, 272, 296, 304, 315, 337, 352, 484, 485, 510, 528, 528, 553, 605, 610, 641, 649], "q = (1, 0, 1/2)": [29, 38, 41, 44, 58, 62, 71, 78, 79, 82, 109, 115, 116, 122, 135, 137, 141, 154, 161, 183, 184, 208, 228, 231, 268, 271, 271, 296, 305, 315, 336, 352, 484, 487, 517, 527, 528, 528, 610, 626, 634, 649], "q = (1/2, 1/2, 1/2)": [59, 61, 66, 68, 71, 74, 77, 80, 104, 104, 117, 119, 130, 133, 144, 152, 161, 162, 165, 166, 196, 196, 233, 234, 258, 260, 321, 322, 361, 361, 385, 387, 409, 410, 543, 546, 551, 553, 617, 621, 631, 632], "q = (1/2, 1/2, 0)": [61, 62, 75, 80, 82, 84, 91, 92, 102, 107, 123, 123, 134, 137, 142, 146, 149, 150, 166, 169, 179, 180, 248, 253, 290, 292, 309, 312, 353, 354, 382, 383, 406, 406, 535, 536, 554, 556, 612, 623, 634, 635]}, "dispersion_cm-1": {"(ζ, 0, 0)": {"ζ = 0": [0, 0, 0, 36, 45, 66, 69, 81, 82, 87, 93, 109, 117, 134, 143, 149, 152, 156, 189, 195, 204, 215, 220, 223, 256, 264, 281, 281, 297, 310, 332, 362, 458, 464, 495, 496, 529, 529, 602, 619, 677, 686], "ζ = 1/2*": [11, 13, 22, 35, 43, 65, 69, 81, 82, 87, 93, 108, 118, 135, 140, 147, 155, 158, 188, 193, 205, 215, 220, 221, 253, 267, 280, 282, 297, 310, 332, 362, 458, 463, 495, 497, 529, 529, 605, 617, 678, 686], "ζ = 1": [16, 22, 31, 33, 41, 66, 67, 81, 84, 85, 93, 107, 119, 135, 138, 146, 156, 161, 190, 190, 208, 215, 219, 220, 250, 268, 280, 282, 297, 310, 333, 362, 459, 461, 494, 497, 529, 529, 611, 612, 678, 685]}, "(0, ζ, 0)": {"ζ = 0": [0, 0, 0, 36, 45, 66, 68, 81, 82, 88, 93, 109, 117, 129, 134, 149, 152, 152, 178, 195, 204, 220, 222, 250, 253, 264, 281, 296, 310, 332, 350, 458, 462, 493, 496, 529, 529, 533, 598, 602, 627, 677], "ζ = 1/2*": [60, 64, 75, 79, 82, 84, 91, 92, 101, 109, 119, 128, 133, 137, 140, 147, 148, 151, 167, 168, 178, 181, 248, 253, 290, 292, 310, 311, 353, 354, 383, 383, 406, 406, 535, 536, 553, 557, 612, 624, 632, 636], "ζ = 1": [16, 22, 31, 33, 41, 66, 67, 81, 84, 85, 93, 107, 119, 135, 138, 146, 156, 161, 190, 190, 208, 215, 219, 220, 250, 268, 280, 282, 297, 310, 333, 362, 459, 461, 494, 497, 529, 529, 611, 612, 678, 685]}, "(0, 0, ζ)": {"ζ = 0": [0, 0, 0, 36, 45, 66, 69, 81, 82, 87, 93, 111, 117, 129, 134, 149, 152, 152, 179, 195, 204, 215, 220, 239, 264, 275, 281, 281, 297, 310, 332, 352, 458, 483, 496, 529, 529, 556, 602, 609, 628, 677], "ζ = 1/4*": [16, 26, 32, 44, 47, 59, 75, 77, 80, 87, 100, 105, 124, 128, 129, 142, 147, 157, 176, 181, 203, 217, 221, 225, 263, 275, 278, 295, 296, 313, 334, 351, 474, 484, 501, 528, 528, 555, 604, 610, 631, 667], "ζ = 1/2": [26, 37, 40, 48, 54, 62, 72, 73, 75, 85, 107, 114, 116, 126, 130, 139, 140, 157, 162, 178, 200, 207, 228, 231, 263, 271, 272, 296, 304, 315, 337, 352, 484, 485, 510, 528, 528, 553, 605, 610, 641, 649]}}, "density_of_states": {"bin_width_cm-1": 40, "percent_of_modes": [3, 14, 12, 15, 9, 4, 6, 6, 6, 3, 3, 2, 4, 6, 1, 7, 2, 0]}, "mean_frequency_cm-1": 264, "mean_frequency_by_element_cm-1": {"Sr": 135, "Bi": 115, "O": 370}, "debye_temperature_of_the_mean_frequency_K": 506, "widest_gap_cm-1": 23, "branch_groups": [{"branches": 38, "range_cm-1": [0, 575], "kinetic_energy_percent": {"O": 53, "Bi": 31, "Sr": 16}}, {"branches": 4, "range_cm-1": [598, 687], "kinetic_energy_percent": {"O": 95}}], "zero_point_energy_meV_per_atom": 49.1, "vibrational_free_energy_meV_per_atom": {"50 K": 48, "100 K": 45, "200 K": 29, "298 K": 3, "600 K": -113, "1000 K": -324}, "vibrational_entropy_J_per_K_mol_atoms": {"50 K": 3.8, "100 K": 10.2, "200 K": 20.6, "298 K": 28.5, "600 K": 44.3, "1000 K": 56.7}, "isochoric_heat_capacity_J_per_K_mol_atoms": {"50 K": 6.3, "100 K": 12.0, "200 K": 18.2, "298 K": 21.0, "600 K": 23.8, "1000 K": 24.5}, "isochoric_specific_heat_at_298_K_J_per_g_K": 0.259, "mean_on_site_force_constant_N_per_m": {"Sr": 110, "Bi": 283, "O": 157}, "rms_displacement_along_one_axis_at_298_K_Å": {"Sr": 0.103, "Bi": 0.098, "O": 0.122}, "rms_displacement_along_one_axis_at_0_K_Å": {"Sr": 0.042, "Bi": 0.033, "O": 0.064}, "rms_displacement_by_axis_at_298_K_Å": {"Sr": {"a": 0.107, "b": 0.092, "c": 0.11}, "Bi": {"a": 0.101, "b": 0.087, "c": 0.108}, "O": {"a": 0.144, "b": 0.098, "c": 0.121}}}, "measured": ["Measured: heat capacity 155.6 J/(mol K) (298.15 K).", "Measured: heat capacity 155.6 J/(mol K), or 22.23 J/(K·mol of atoms) (298.15 K).", "Measured: standard entropy 206.1 J/(mol K) (298.15 K, low-temperature heat capacity)."], "ground_state": {"method": "r²SCAN+rVV10", "program": "dft", "energy_above_hull_meV_per_atom": 0, "magnetic_order": "none"}, "notes_on_the_results": {"notes": ["The zone's boundary is listed only where a wave doubles the cell. The softest mode there has 72% of its kinetic energy on Bi, 16% on Sr and 12% on O, and moves the atoms mostly along b.", "The displacements are rough, since they rest on long waves that slide layers, chains or molecules past one another."]}, "run_times": {"this_property": ["r²SCAN+rVV10 single point, 118 runs: from 14 s (14 atoms, 120 k-points) to 2.7 min (28 atoms, 60 k-points) on 16 vCPUs, summing to 2.0 h.", "r²SCAN DFPT permittivity and Born charges with their ground state (14 atoms, 36 k-points, 240-point k-mesh for the field's response in a reduced basis): 1.7 min on 16 vCPUs (AMD EPYC).", "phonopy, phonon spectrum and thermal properties from given force constants (14 atoms): 6 s on 4 vCPUs (AMD EPYC).", "phonopy, phonon density of states from given force constants (14 atoms): 3 s on 4 vCPUs (AMD EPYC).", "phonopy, phonon dispersion from given force constants (14 atoms): 2 s on 4 vCPUs (AMD EPYC).", "Together these used 33 vCPU-hours."]}}